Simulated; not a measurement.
{"formula": "Li6NBr3", "space_group": "P2_1/c", "property": "refractive index and optical absorption", "method": {"name": "r²SCAN by independent particles, moved to HSE06's gap, without excitons, local fields, phonons or spin–orbit coupling", "program": "dft", "known_error": "In our tests on 54 crystals with direct gaps over 1.2 eV, it missed the refractive index measured below the gap by 3% on average, while Abbe numbers were about a quarter too high, and absorption near the edge was often only half the measured."}, "notes": ["The onsets share the error of HSE06's gap. In our tests on 150 semiconductors to which it gave 1 to 4 eV, HSE06 missed the measured gap by 0.3 eV on average, and was up to about 1 eV too narrow in ionic ones.", "The remaining notes are on the crystal's structure and ground state.", "A real form can lie above another if it is made at high pressure or temperature. DFT can also misrank two forms, as r²SCAN puts rutile above anatase, and hcp Co above bcc.", "The gap in r²SCAN is typically 20 to 30% too narrow, by our tests."], "structure": {"cell": {"a": 6.197, "b": 6.34, "c": 10.933, "beta": 124.35}, "sites": [["Li", "4e", 0.0793, 0.2359, 0.9207], ["Li", "4e", 0.2308, 0.6611, 0.4727], ["Li", "4e", 0.2909, 0.0768, 0.1953], ["N", "2a", 0, 0, 0], ["Br", "2d", 0.5, 0, 0.5], ["Br", "4e", 0.256, 0.0192, 0.7607]], "relaxed_in": "r²SCAN", "starting_structure": "a calculated one from the Materials Project"}, "values": {"refractive_index_at_long_wavelengths": 1.84, "electronic_permittivity": 3.38, "refractive_index_at_589_nm": 1.9, "refractive_index_at_589_nm_by_polarisation": {"at 13° from a": 1.89, "along b": 1.9, "at 48° from c": 1.9}, "birefringence_at_long_wavelengths": 0.013, "birefringence_at_589_nm": 0.016, "abbe_number": 20, "onset_of_direct_absorption_at_1_per_μm_eV": 3.65, "onset_above_band_gap_eV": 0.17, "onset_of_direct_absorption_at_10_per_μm_eV": 4.46, "direct_absorption_at_589_nm_per_μm": 0, "efficiency_of_an_ideal_solar_cell_0.5_μm_thick_by_direct_absorption_percent": 0.8}, "ground_state": {"method": "r²SCAN", "program": "dft", "energy_above_hull_meV_per_atom": 17, "magnetic_order": "none"}, "notes_on_the_results": {"notes": ["Every transition is moved up by 0.59 eV, which makes the least direct gap 3.48 eV, as in HSE06. That is also its band gap.", "The transition across r²SCAN's least direct gap, at Γ, is weak: its Kane energy 2|p|²/m is 0.23 eV, as a mean over polarisations. The first transition at that point whose mean Kane energy is 1 eV or more lies 0.14 eV higher.", "The polarisations' onsets lie close together: their spread, from where one reaches 1 per μm to where all do, is 0.08 eV.", "Up to 10 eV, the mean ε₂, smoothed, has peaks of 2.8 at 5.0 eV, 2.3 at 6.2 eV and 4.8 at 7.8 eV.", "The remaining notes are on the crystal's structure and ground state.", "Another structure of this formula, one from the Materials Project in space group Ibca, lies 9 meV per atom below the crystal."]}, "run_times": {"this_property": ["HSE06 single point with band energies (20 atoms, 36 k-points, bands at 7 k-points): 30 s on 16 vCPUs (AMD EPYC).", "r²SCAN single point with independent-particle optics, 2 runs (20 atoms, 60 k-points): 18 s (1 k-point for the optics, 35 empty bands) and 5.6 min (71 empty bands) on 4 vCPUs (AMD EPYC).", "Together these used 32 vCPU-minutes."]}}